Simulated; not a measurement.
{"formula": "MgIn2S4", "space_group": "Imma", "property": "relaxed structure and ground state", "method": {"name": "optB86b-vdW", "program": "VASP 6.6.1", "in_general": "The crystal is relaxed with density functional theory in VASP, a plane-wave PAW code, using optB86b-vdW, a nonlocal van der Waals functional, with spin. DFT starts from a learned potential's guess (PET-MAD or PET-OMat) where that lies near the starting structure, and from the starting structure too where the guess goes far. A few collinear magnetic orders are tried wherever a moment survives, and the relaxation keeps the starting symmetry unless such an order lowers it. All this is at 0 K, for perfectly ordered crystals, without zero-point energy, spin–orbit coupling or a Hubbard U. VASP gives the energies, forces and stresses, and our own optimiser moves the atoms and the cell, with the stress corrected for the finite cutoff.", "caveats": ["The real crystal is a cubic spinel that is mostly inverse, with Mg and In mixed on the octahedral sites. This is an ordered model of the wholly inverse one, in Imma, whose a and b axes lie at 45° to the cube's."]}, "structure": {"cell": {"a": 7.672, "b": 7.591, "c": 10.742}, "sites": [["Mg", "4a", 0, 0, 0], ["In", "4c", 0.25, 0.25, 0.25], ["In", "4e", 0, 0.25, 0.6149], ["S", "8h", 0, 0.0117, 0.2408], ["S", "8i", 0.2267, 0.25, 0.0079]], "relaxed_in": "optB86b-vdW", "starting_structure": "a guess, made by putting its elements into the structure of NiFe2O4 from the Materials Project", "before_relaxation": {"space_group": "Imma", "cell": {"a": 7.584, "b": 7.587, "c": 10.657}, "sites": [["Mg", "4a", 0, 0, 0], ["In", "4c", 0.25, 0.25, 0.25], ["In", "4e", 0, 0.25, 0.6225], ["S", "8h", 0, 0.0135, 0.2477], ["S", "8i", 0.2404, 0.25, 0.0084]]}}, "values": {"volume_Å3_per_atom": 22.34, "density_g_per_cm3": 4.06, "formation_energy_eV_per_atom": -0.892, "band_gap_eV": 0.95, "least_direct_gap_eV": 0.95, "magnetic_order": "none"}, "notes_on_the_results": {"notes": ["Relaxed MgIn₂S₄: space group Imma, 14 atoms in the primitive cell, 22.34 Å³ per atom, 4.06 g/cm³", "Neighbours: Mg has 6 S (4 at 2.58 and 2 at 2.59 Å) [MgS₆ octahedron, angles 85 to 95°]. In1 has 6 S (2 at 2.61 and 4 at 2.64 Å) [InS₆ octahedron, angles 85 to 95°]. In2 has 4 S (2 at 2.48 and 2 at 2.52 Å) [InS₄ tetrahedron, angles 104 to 116°]. S1 has 3 In (1 at 2.52 and 2 at 2.64 Å) and 1 Mg at 2.59 Å. S2 has 2 In at 2.48 and 2.61 Å and 2 Mg at 2.58 Å. The shortest Mg–Mg distance is 3.80 Å, Mg–In 3.81 Å and In–In 3.84 Å.", "Formation energy: −0.892 eV per atom, from hcp Mg (space group P6_3/mmc), tetragonal In (space group I4/mmm) and orthorhombic S₈ (space group Fddd).", "Magnetism: no moments survive from a start with parallel spins.", "Band gap (optB86b-vdW): 0.95 eV, direct, at Γ."]}, "run_times": {"this_calculation": ["The learned potential PET-MAD, first guess at the structure, which DFT may not use (14 atoms): 12 s on 4 vCPUs (Intel Xeon).", "VASP, optB86b-vdW single point, 2 runs (14 atoms): 1.8 min (16 k-points, spin-polarised, light settings) and 5.3 min (72 k-points) on 16 vCPUs.", "The learned potential PET-OMat, finite-difference Hessian to precondition DFT's relaxation (14 atoms): 10 s on 4 vCPUs (AMD EPYC).", "VASP, optB86b-vdW relaxation (14 atoms, 3×3×3 k-mesh, 3 steps): 3.3 min on 16 vCPUs (Intel Xeon).", "VASP, optB86b-vdW single point with band energies (14 atoms, 72 k-points, bands at 125 k-points): 9.3 min on 16 vCPUs (Intel Xeon).", "Together these used 5.3 vCPU-hours."]}}